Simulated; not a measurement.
{"property": "charge levels of a point defect", "host": "zinc-blende BAs", "formula": "BAs", "space_group": "F-43m", "defect": "Si on a site of As", "symbol": "Si_As", "method": "The defects' values and the gaps are calculated by DFT, and not measured. The main ones are the hybrid HSE06's, with r²SCAN's beside them where those were obtained. The program is the DFT code, a plane-wave PAW code, at 420 eV, with one mean-value k-point in each supercell. In every functional the cell is held at r²SCAN's lattice, and the host's sites and the distances between them are r²SCAN's. At each charge r²SCAN relaxed many starts in the small cell (sites, bonds made or broken, spins and random moves), and the best of those in the main cell. HSE06 then relaxed the best few at the charges that might be stable, with further starts where a carrier might settle on one atom. In the main cell the lowest states' energies add r²SCAN's change from that k-point to a 2×2×2 mesh. Charged cells have Kumagai and Oba's correction (Phys. Rev. B 89, 195205), by our own code, with the static permittivity. Band edges are the perfect crystal's in the same functional, a hybrid's from a coarse mesh plus r²SCAN's change to a fine one, and they aren't shifted to the measured gap. As a check of the size, r²SCAN's lowest structures were relaxed again in the large cell. There is no spin–orbit coupling, dispersion term or vibrational energy. Each run's spin is collinear and fixed. Open shells with no net spin were tried only on dangling bonds in a covalent crystal, or where some moments had turned over by themselves. Holes on separate anions were mostly tried only with parallel spins, so their net spin is undecided.", "known_error": "Against 60 measured levels of pairs, most of them in Si and none a deep one in an oxide, this method's HSE06 missed by 0.09 eV on average and by at most 0.42, so close levels or spins may be in the wrong order, and 14 of the 60 came out metastable or at or beyond a band's edge. Against 18 measured binding energies HSE06 missed by 0.21 eV on average and by at most 0.74, nearly always binding too strongly. Other functionals' values weren't checked against measurements. Levels in wide-gap oxides and nitrides are probably less sure, since they move with the share of exact exchange. The large cell moved about 95% of r²SCAN's levels and bindings by 0.09 eV or less, though it tends to move a layered host's further. Searching 61 defects again, with three times the random moves, found a lower state in HSE06 for 5 of them, by 0.2 to 0.5 eV, and at 7 of 183 stable charges.", "definitions": "Each charge has the lowest sites, shape and spin that were found for it, so a level may join states on unlike sites. Levels are thermodynamic. Stable charges, structures and unlabelled values are HSE06's. A level at or just beyond an edge is of a localised state, and may lie inside the real gap, above all where HSE06's is too narrow. Another functional's values are for the same charges, from its own valence band, and may lie outside its own gap. They're left out where no such state was obtained in it, or its lowest isn't counted. A state isn't counted if a carrier has over 30% of its weight spread on the far half of the atoms, so shallow, hydrogen-like levels are missing, and such a donor or acceptor shows as charged across the gap. Nor is one in which the host breaks down at an extreme charge, by joining its anions with more holes than the parts bring or by further atoms leaving their sites, though most that have a milder charge's shape do count, as do most pairs with v_O at +2. Such states weren't searched in full. A state's energy is its cell's less the perfect cell's, with its electrons exchanged at the valence band's top and no reservoir for its atoms. Its nearest atoms are in Å from its middle. An atom's moment is the spin in its share of the cell, which can be a neighbour's dangling bond's. A small v is a vacancy.", "notes_with_values_in_HSE06_unless_they_name_another_method": [], "band_gap_eV": {"HSE06": 1.83, "r2SCAN": 1.38}, "stable_charges_in_HSE06": [-1], "charge_transition_levels": [], "states": [{"method": "HSE06, with r²SCAN's change to the finer mesh in its energy", "charge": -1, "stable_for_fermi_levels_eV": [0.0, 1.83], "net_spin_μB": 0, "structure": "One Si lies on a 4-fold site of As, with 4 B at 2.04 Å.", "energy_eV": {"HSE06": 4222.161}, "of_which_Kumagai_Oba_correction_eV": 0.186, "nearest_atoms": ["Si 0.00 0.00 0.00", "B -1.17 -1.17 -1.18", "B 1.18 -1.18 1.17", "B -1.18 1.18 1.17", "B 1.18 1.18 -1.18"]}], "search": {"charges_tried": [-3, -2, -1, 0, 1], "r2SCAN_relaxations_in_the_small_cell": 227, "r2SCAN_relaxations_in_the_main_cell": 8, "HSE06_relaxations": 1}, "host_crystal": {"lattice": "relaxed in r²SCAN", "primitive_cell_Å": ["2.3919 -2.3919 0.0000", "-2.3919 0.0000 -2.3919", "2.3919 2.3919 0.0000"], "atoms_Å": ["B 0.0000 0.0000 0.0000", "As 1.1960 -1.1960 -1.1960"], "static_permittivity_in_r2SCAN_xx_yy_zz": [9.4, 9.4, 9.4], "supercells": {"small": {"atoms": 64, "nearest_image_Å": 9.6}, "main": {"atoms": 216, "nearest_image_Å": 14.4, "matrix": [[-3, 0, 3], [-3, 0, -3], [-3, -6, -3]], "k_point": [0.23, -0.23, -0.25]}, "large": {"atoms": 512, "nearest_image_Å": 19.1}}}, "run_times": ["search of many r²SCAN relaxations, four at a time, in the small cell, 5 runs (64 atoms): 220 to 888 s each on 16 vCPUs (AMD EPYC).", "r²SCAN relaxation, in the main cell, 7 runs: 4 to 10 s each on one H100.", "r²SCAN relaxation, in the main cell, 2 runs: 113 to 166 s each on 16 vCPUs (AMD EPYC).", "HSE06 band edges, in the primitive cell (2 atoms): 8 s on 32 vCPUs (AMD EPYC).", "r²SCAN band edges, in the primitive cell, 2 runs (2 atoms): 6 to 22 s each on 32 vCPUs (AMD EPYC).", "HSE06 relaxation, in the main cell, 2 runs: 8 to 10 s each on one H100.", "r²SCAN single point, in the main cell on 2×2×2 k-points, 4 runs: 6 s each on one H100.", "r²SCAN single point, in the main cell: 4 s on one H100.", "r²SCAN relaxation, in the large cell, 2 runs: 9 to 11 s each on one H100."]}